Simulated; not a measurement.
{"formula": "C20O2I2F8", "space_group": "P2_1/c", "property": "Bader charges", "method": {"name": "r²SCAN+rVV10, with Bader's analysis of the density", "program": "our DFT code", "known_error": "In our tests on over 100 crystals, our DFT code's and VASP's mean charges of an element differed by 0.01 e in the median, and by about 0.3 e at most, in perchlorates, where our DFT code's match a calculation with all the electrons."}, "notes": ["Sites are numbered by element in the order of the structure's list, and are given only where an element's atoms differ by 0.05 e or more.", "A Bader charge is not an oxidation state: in a salt it's usually smaller, and in an alloy it also counts how the atoms share the space.", "Our own script averages the atoms' charges, and gives any maximum of the density on a bond between two like atoms of a non-metal or metalloid to those atoms.", "The values leave out spin–orbit coupling.", "The remaining notes are on the crystal's structure and ground state.", "With spin–orbit coupling a gap in r²SCAN+rVV10 is usually too narrow, so it needn't be nearer the real one than the gap without."], "caution": "The crystal's structure or ground state is in some doubt; see the notes after the results.", "values": {"mean_charges_e": {"C": 0.36, "O": -1.15, "I": 0.27, "F": -0.68}, "charges_of_unlike_sites_e": {"C1": 0.0, "C2": 1.1, "C3": -0.2, "C4": 0.03, "C5": 0.03, "C6": 0.05, "C7": 0.65, "C8": 0.62, "C9": 0.65, "C10": 0.64}, "mean_basin_volumes_Å3": {"C": 8.6, "O": 16.8, "I": 39.9, "F": 14.9}}, "structure": {"cell": {"a": 11.1, "b": 4.5, "c": 17.266, "beta": 109.83}, "sites": [["C", "4e", 0.0016, 0.1631, 0.4341], ["C", "4e", 0.0305, 0.1588, 0.8691], ["C", "4e", 0.108, 0.6776, 0.0439], ["C", "4e", 0.1093, 0.5153, 0.975], ["C", "4e", 0.1575, 0.2403, 0.371], ["C", "4e", 0.2052, 0.0218, 0.4326], ["C", "4e", 0.2222, 0.1642, 0.8202], ["C", "4e", 0.3209, 0.6072, 0.9373], ["C", "4e", 0.3409, 0.2133, 0.3286], ["C", "4e", 0.3873, 0.5095, 0.886], ["O", "4e", 0.0327, 0.0376, 0.1737], ["I", "4e", 0.267, 0.5911, 0.6204], ["F", "4e", 0.1756, 0.5456, 0.2644], ["F", "4e", 0.378, 0.6678, 0.4863], ["F", "4e", 0.4079, 0.1953, 0.7822], ["F", "4e", 0.4976, 0.6406, 0.8926]], "relaxed_in": "r²SCAN+rVV10", "starting_structure": "a measured one from the Crystallography Open Database"}, "ground_state": {"method": "r²SCAN+rVV10", "program": "our DFT code", "energy_above_hull_meV_per_atom": 345, "magnetic_order": "none"}, "notes_on_the_results": {"notes": ["The remaining notes are on the crystal's structure and ground state.", "The ground state's band edges weren't searched for again with spin–orbit coupling, so its gap with that may be too wide.", "In our tests on crystals of molecules, so narrow a gap in r²SCAN+rVV10 was typically 25 to 40% narrower than HSE06's, which may itself be too narrow."]}, "run_times": {"this_property": ["Our DFT code, r²SCAN+rVV10 single point with Bader charges (64 atoms, 60 k-points): 88 s on 16 vCPUs (Intel Xeon)."]}}